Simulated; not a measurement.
{"formula": "BiFe0.75Al0.25O3", "space_group": "R3c", "property": "random alloy", "of": {"alloy": "BiFe1-xAlxO3", "x": 0.25}, "method": {"name": "r²SCAN+U (U = 2.5 eV on Fe) on a special quasirandom cell of 80 atoms, at 0 K and without the entropy of mixing; the gap is HSE06's without spin–orbit coupling, from that cell's highest filled level to its lowest empty one", "program": "The DFT code, and icet 4.0 for the arrangement", "known_error": "In our tests on 44 magnetic insulators of 3d metals, HSE06 missed the measured gap, mostly an edge of absorption, by 0.7 eV on average, and was usually too wide."}, "notes": ["The gap is that of one small arrangement, whose outermost levels may lie on a few atoms, so it can differ in a larger cell.", "In our tests two codes' mixing energies differed by up to 1.3 meV per atom, which here would be 0.03 eV in the interaction parameter.", "r²SCAN+U can choose the wrong magnetic order for an end member, or give one to a crystal that really has none.", "Spin–orbit coupling is left out, which may narrow the gap.", "The cell holds only 4 Al atoms, so it is a rough stand-in for a random alloy.", "The distances are means over each shared site's 6 nearest atoms.", "The formation energy is relative to rhombohedral Bi, fcc Al, Fe's fitted energy and O₂'s fitted energy.", "Our list of phases has no other structure of this formula, so none was compared."], "structure": {"cell": {"a": 5.539, "c": 13.791}, "sites": [["Bi", "6a", 0, 0, 0], [{"Fe": 0.75, "Al": 0.25}, "6a", 0, 0, 0.2215], ["O", "18b", 0.1146, 0.3501, 0.2873]], "relaxed_in": "r²SCAN+U", "starting_structure": "one between the relaxed BiFeO3 and BiAlO3, both begun in the structure of BiFeO3, which is a measured one from the Crystallography Open Database"}, "values": {"band_gap_eV": 3.39, "mixing_energy_meV_per_atom": 9.6, "interaction_parameter_eV_per_shared_site": 0.256, "formation_energy_eV_per_atom": -1.729, "net_spin_moment_μB_per_atom": 0.0, "mean_sizes_of_spin_moments_in_atomic_spheres_μB": {"Fe": 3.89, "O": 0.06}, "density_g_per_cm3": 8.31, "volume_Å3_per_atom": 12.21, "volume_above_vegards_law_percent": 0.4, "mean_nearest_neighbour_distances_Å": {"Fe–O": 2.03, "Al–O": 1.95}}, "ground_state": {"method": "r²SCAN+U", "program": "dft", "energy_above_hull_meV_per_atom": 26}, "notes_on_the_results": {"notes": ["Among measured and predicted phases the hull is of Bi2O3 (P2_1/c), Fe2O3 (R-3c) and Bi2Al4O9 (Pbam), and lies 16 meV per atom below the end members in this structure, from which the mixing energy is taken.", "The cell's spins were started in the antiferromagnetic order that was found for BiFeO3. No other start was tried, so a lower state may exist, and a real alloy's spins may be disordered. The mixing energy is taken from each end member's own lowest state, which for BiAlO3 has no moments.", "The structure is the supercell's average, in BiFeO3's symmetry, and the atoms lie up to 0.11 Å from its sites. A learned potential took the relaxation's first steps, and DFT finished it."]}, "run_times": {"this_property": ["r²SCAN+U single point, 9 runs: from 5 s (10 atoms, 4×4×4 k-mesh, light settings) to 27 s (10 atoms, 7×7×7 k-mesh, spin-polarised) on 4 vCPUs (Intel Xeon), summing to 1.9 min.", "r²SCAN+U single point, 3 runs (spin-polarised): from 8 s (20 atoms, 32 k-points, light settings) to 3.6 min (80 atoms, 48 k-points) on 16 vCPUs, summing to 4.0 min.", "r²SCAN+U relaxation, 2 runs (10 atoms, 4×4×4 k-mesh, spin-polarised, 7 steps): 19 to 20 s each on 4 vCPUs (Intel Xeon).", "r²SCAN+U relaxation (80 atoms, 12 k-points, spin-polarised, 6 steps): 2.9 min on 16 vCPUs (AMD EPYC).", "r²SCAN+U single point with band energies, 6 runs (spin-polarised): from 11 s (10 atoms, 7×7×7 k-mesh, bands at 57 k-points) to 11 min (80 atoms, 48 k-points, bands at 81 k-points) on 16 vCPUs, summing to 26 min.", "r²SCAN+U single point with band energies (10 atoms, 4×4×4 k-mesh, bands at 15 k-points, spin-polarised): 11 s on 4 vCPUs (Intel Xeon 6975P-C).", "r²SCAN+U+SOC single point with band energies (10 atoms, 4×4×4 k-mesh, bands at 15 k-points): 44 s on 16 vCPUs (Intel Xeon).", "The learned potential PET-MAD, first guess at the structure, which DFT may not use (10 atoms): 13 s on 4 vCPUs (Intel Xeon).", "r²SCAN single point, 3 runs (10 atoms): from 8 s (108 k-points, spin-polarised) to 12 s (7×7×7 k-mesh) on 4 vCPUs (AMD EPYC), summing to 28 s.", "r²SCAN relaxation, 2 runs (10 atoms, 6 steps): 9 s (4×4×4 k-mesh) and 13 s (108 k-points) on 4 vCPUs (AMD EPYC).", "r²SCAN single point with band energies, 3 runs (10 atoms, 7×7×7 k-mesh): from 7 s (bands at 11 k-points) to 13 s (bands at 67 k-points) on 4 vCPUs (AMD EPYC), summing to 30 s.", "The learned potential PET-OMat, relaxations of the shaken end members, with the choice of their supercell (80 atoms): 34 s on 4 vCPUs (Intel Xeon).", "icet and the learned potential PET-OMat, search for a special quasirandom structure, and its relaxation to start DFT from (80 atoms): 26 s on 4 vCPUs (Intel Xeon).", "HSE06 single point with band energies (80 atoms, 8 k-points, bands at 3 k-points, spin-polarised): 8.9 min on 32 vCPUs (AMD EPYC).", "Together these used 14 vCPU-hours.", "Of these, the runs added for a random alloy's supercell (methods run: r²SCAN+U, a learned potential, r²SCAN, HSE06) used 14 vCPU-hours.", "A calculation may also rest on runs that weren't added for it.", "Its runs, timed or not, include those on its pure end members."]}}